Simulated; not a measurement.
{"material": "amorphous Nd₀.₇Ta₀.₃O₁.₈ on GaN", "family": "amorphous insulators on GaN and silicon carbide", "design": {"channel": "GaN", "host": "Nd", "guest": "Ta", "share": 0.3, "nitrogen": 0}, "what": "one periodic stack of amorphous Nd₀.₇Ta₀.₃O₁.₈ and GaN(0001), with two interfaces", "formula": "Ga120Nd25Ta11H18N120O74", "method": "Quenched from the melt with the learned potential PET-MAD, and partly relaxed in r²SCAN (our DFT code) with the channel's inner planes held. The barriers use this stack's line-up, HSE06 edges for the channel, and dielectric-dependent PBE0 edges for the vibrating glass. The channel is two mirrored halves, whose backs are capped with hydrogen and face each other across a gap.", "check_against_measurements": {"summary": "Barriers for holes were compared with 18 photoemission values from three groups, mostly of simple oxides on GaN. A change of insulator within one group's values was 0.63 eV off, against 1.03 eV for predicting no change, but among the metal oxides alone it was hardly better than predicting no change. Barriers for electrons failed the same check (1.6 eV off, no better than no change), and oxynitrides, the interface's own dipole and the other properties are unchecked.", "properties": {"barrier for holes": {"bar": "missed, with an error in a change of 0.63 eV, where 0.5 was allowed and predicting no change gives 1.03", "least_change_taken_as_resolved": "0.65 eV"}}, "failed": {"barrier for electrons": "an error in a change of 1.63 eV, against a bar of 0.50 and 1.60 for predicting no change"}}, "caveats": ["The learned potential treated Nd as La. DFT has Nd with its 4f shell in the core, so the edges leave out any 4f levels.", "The hybrid's gaps of these glasses can miss those of real films by about 2 eV either way. Silica's is 9.9 eV against a measured 8.9 (Afanas'ev and Stesmans, 2000), and MgO's barriers on GaN are 2.3 eV for holes and 0.1 for electrons, against a measured 1.2 and 2.8 (Supardan and colleagues, 2019)."], "caution": "Some of these results are doubtful; see the notes after them.", "quench_ps": 13.8, "barriers_ev": {"electrons": 1.716, "holes": 0.669}, "r2scan_gap_at_one_k_point_ev": 2.31, "largest_force_left_ev_angstrom": 0.088, "structure_from_learned_potential": {"lattice_angstrom": [[9.567, 5.524, 0.0], [-9.567, 5.524, 0.0], [0.0, 0.0, 48.409]], "sites_fractional": [["Ga", 0.001, 0.4995, 0.5791], ["Ga", 0.1603, 0.8264, 0.5818], ["Ga", 0.9992, 0.9973, 0.5793], ["Ga", 0.1744, 0.3349, 0.5811], ["Ga", 0.3378, 0.6749, 0.5776], ["Ga", 0.327, 0.1571, 0.5801], ["Ga", 0.4995, 0.5028, 0.5708], ["Ga", 0.6669, 0.836, 0.5797], ["Ga", 0.4999, 0.9998, 0.5821], ["Ga", 0.6676, 0.3386, 0.5819], ["Ga", 0.8277, 0.6669, 0.5792], ["Ga", 0.836, 0.1689, 0.5788], ["N", 0.167, 0.6664, 0.566], ["N", 0.3312, 0.9934, 0.5674], ["N", 0.1655, 0.1655, 0.5668], ["N", 0.333, 0.5042, 0.5651], ["N", 0.5048, 0.8397, 0.5658], ["N", 0.4967, 0.3317, 0.5672], ["N", 0.6646, 0.6712, 0.5648], ["N", 0.8337, 0.0008, 0.5663], ["N", 0.6669, 0.1701, 0.5682], ["N", 0.8324, 0.5001, 0.5666], ["N", 0.9977, 0.8315, 0.5665], ["N", 0.0052, 0.3328, 0.567], ["Ga", 0.1663, 0.6673, 0.5259], ["Ga", 0.3329, 0.9978, 0.5268], ["Ga", 0.1663, 0.1665, 0.5263], ["Ga", 0.3308, 0.5003, 0.5246], ["Ga", 0.5012, 0.8351, 0.5258], ["Ga", 0.4998, 0.3306, 0.5255], ["Ga", 0.6688, 0.6696, 0.5245], ["Ga", 0.8337, 0.0002, 0.5259], ["Ga", 0.6662, 0.1666, 0.5269], ["Ga", 0.8331, 0.4996, 0.5263], ["Ga", 0.0006, 0.8334, 0.5262], ["Ga", 0.0009, 0.3333, 0.5263], ["N", 0.0, 0.5, 0.5127], ["N", 0.1667, 0.8333, 0.5127], ["N", 0.0, 0.0, 0.5127], ["N", 0.1667, 0.3333, 0.5127], ["N", 0.3333, 0.6667, 0.5127], ["N", 0.3333, 0.1667, 0.5127], ["N", 0.5, 0.5, 0.5127], ["N", 0.6667, 0.8333, 0.5127], ["N", 0.5, 0.0, 0.5127], ["N", 0.6667, 0.3333, 0.5127], ["N", 0.8333, 0.6667, 0.5127], ["N", 0.8333, 0.1667, 0.5127], ["Ga", 0.0, 0.5, 0.4723], ["Ga", 0.1667, 0.8333, 0.4723], ["Ga", 0.0, 0.0, 0.4723], ["Ga", 0.1667, 0.3333, 0.4723], ["Ga", 0.3333, 0.6667, 0.4723], ["Ga", 0.3333, 0.1667, 0.4723], ["Ga", 0.5, 0.5, 0.4723], ["Ga", 0.6667, 0.8333, 0.4723], ["Ga", 0.5, 0.0, 0.4723], ["Ga", 0.6667, 0.3333, 0.4723], ["Ga", 0.8333, 0.6667, 0.4723], ["Ga", 0.8333, 0.1667, 0.4723], ["N", 0.1667, 0.6667, 0.4591], ["N", 0.3333, 1.0, 0.4591], ["N", 0.1667, 0.1667, 0.4591], ["N", 0.3333, 0.5, 0.4591], ["N", 0.5, 0.8333, 0.4591], ["N", 0.5, 0.3333, 0.4591], ["N", 0.6667, 0.6667, 0.4591], ["N", 0.8333, 1.0, 0.4591], ["N", 0.6667, 0.1667, 0.4591], ["N", 0.8333, 0.5, 0.4591], ["N", 0.0, 0.8333, 0.4591], ["N", 1.0, 0.3333, 0.4591], ["Ga", 0.1667, 0.6667, 0.4186], ["Ga", 0.3333, 1.0, 0.4186], ["Ga", 0.1667, 0.1667, 0.4186], ["Ga", 0.3333, 0.5, 0.4186], ["Ga", 0.5, 0.8333, 0.4186], ["Ga", 0.5, 0.3333, 0.4186], ["Ga", 0.6667, 0.6667, 0.4186], ["Ga", 0.8333, 1.0, 0.4186], ["Ga", 0.6667, 0.1667, 0.4186], ["Ga", 0.8333, 0.5, 0.4186], ["Ga", 0.0, 0.8333, 0.4186], ["Ga", 1.0, 0.3333, 0.4186], ["N", 0.0, 0.5, 0.4054], ["N", 0.1667, 0.8333, 0.4054], ["N", 0.0, 0.0, 0.4054], ["N", 0.1667, 0.3333, 0.4054], ["N", 0.3333, 0.6667, 0.4054], ["N", 0.3333, 0.1667, 0.4054], ["N", 0.5, 0.5, 0.4054], ["N", 0.6667, 0.8333, 0.4054], ["N", 0.5, 0.0, 0.4054], ["N", 0.6667, 0.3333, 0.4054], ["N", 0.8333, 0.6667, 0.4054], ["N", 0.8333, 0.1667, 0.4054], ["Ga", 0.0, 0.5, 0.365], ["Ga", 0.1667, 0.8333, 0.365], ["Ga", 0.0, 0.0, 0.365], ["Ga", 0.1667, 0.3333, 0.365], ["Ga", 0.3333, 0.6667, 0.365], ["Ga", 0.3333, 0.1667, 0.365], ["Ga", 0.5, 0.5, 0.365], ["Ga", 0.6667, 0.8333, 0.365], ["Ga", 0.5, 0.0, 0.365], ["Ga", 0.6667, 0.3333, 0.365], ["Ga", 0.8333, 0.6667, 0.365], ["Ga", 0.8333, 0.1667, 0.365], ["N", 0.1667, 0.6667, 0.3518], ["N", 0.3333, 1.0, 0.3518], ["N", 0.1667, 0.1667, 0.3518], ["N", 0.3333, 0.5, 0.3518], ["N", 0.5, 0.8333, 0.3518], ["N", 0.5, 0.3333, 0.3518], ["N", 0.6667, 0.6667, 0.3518], ["N", 0.8333, 1.0, 0.3518], ["N", 0.6667, 0.1667, 0.3518], ["N", 0.8333, 0.5, 0.3518], ["N", 0.0, 0.8333, 0.3518], ["N", 1.0, 0.3333, 0.3518], ["H", 0.3333, 1.0, 0.3307], ["H", 0.1667, 0.1667, 0.3307], ["H", 0.3333, 0.5, 0.3307], ["H", 0.5, 0.8333, 0.3307], ["H", 0.6667, 0.6667, 0.3307], ["H", 0.6667, 0.1667, 0.3307], ["H", 0.8333, 0.5, 0.3307], ["H", 0.0, 0.8333, 0.3307], ["H", 1.0, 0.3333, 0.3307], ["Ga", 0.9989, 0.4964, 0.9967], ["Ga", 0.1615, 0.8358, 0.9928], ["Ga", 0.0141, 0.9897, 0.9989], ["Ga", 0.1613, 0.3284, 0.0072], ["Ga", 0.3355, 0.669, 0.998], ["Ga", 0.3338, 0.1745, 0.997], ["Ga", 0.4957, 0.4945, 0.0087], ["Ga", 0.6697, 0.8342, 0.0087], ["Ga", 0.4978, 0.0055, 0.997], ["Ga", 0.6708, 0.3321, 0.0012], ["Ga", 0.8259, 0.6583, 0.9997], ["Ga", 0.8277, 0.1535, 0.9983], ["N", 0.1675, 0.665, 0.0108], ["N", 0.3295, 0.0017, 0.0104], ["N", 0.1677, 0.166, 0.0138], ["N", 0.3294, 0.4981, 0.0136], ["N", 0.5018, 0.8372, 0.0124], ["N", 0.5026, 0.332, 0.0146], ["N", 0.6614, 0.663, 0.0151], ["N", 0.8443, 0.9956, 0.0128], ["N", 0.6661, 0.1621, 0.0131], ["N", 0.8367, 0.4984, 0.0133], ["N", 0.9937, 0.8175, 0.0137], ["N", 0.9929, 0.326, 0.0123], ["Ga", 0.1653, 0.6674, 0.0516], ["Ga", 0.3314, 0.9988, 0.0516], ["Ga", 0.1673, 0.1645, 0.0543], ["Ga", 0.3321, 0.5015, 0.0553], ["Ga", 0.4975, 0.8345, 0.0539], ["Ga", 0.5001, 0.3298, 0.0548], ["Ga", 0.6688, 0.6664, 0.056], ["Ga", 0.8382, 0.0028, 0.0541], ["Ga", 0.6658, 0.1652, 0.0532], ["Ga", 0.8348, 0.5003, 0.0533], ["Ga", 0.0005, 0.8307, 0.0531], ["Ga", 0.9967, 0.3334, 0.0538], ["N", 0.0, 0.5, 0.0669], ["N", 0.1667, 0.8333, 0.0669], ["N", 0.0, 0.0, 0.0669], ["N", 0.1667, 0.3333, 0.0669], ["N", 0.3333, 0.6667, 0.0669], ["N", 0.3333, 0.1667, 0.0669], ["N", 0.5, 0.5, 0.0669], ["N", 0.6667, 0.8333, 0.0669], ["N", 0.5, 0.0, 0.0669], ["N", 0.6667, 0.3333, 0.0669], ["N", 0.8333, 0.6667, 0.0669], ["N", 0.8333, 0.1667, 0.0669], ["Ga", 0.0, 0.5, 0.1073], ["Ga", 0.1667, 0.8333, 0.1073], ["Ga", 0.0, 0.0, 0.1073], ["Ga", 0.1667, 0.3333, 0.1073], ["Ga", 0.3333, 0.6667, 0.1073], ["Ga", 0.3333, 0.1667, 0.1073], ["Ga", 0.5, 0.5, 0.1073], ["Ga", 0.6667, 0.8333, 0.1073], ["Ga", 0.5, 0.0, 0.1073], ["Ga", 0.6667, 0.3333, 0.1073], ["Ga", 0.8333, 0.6667, 0.1073], ["Ga", 0.8333, 0.1667, 0.1073], ["N", 0.1667, 0.6667, 0.1205], ["N", 0.3333, 1.0, 0.1205], ["N", 0.1667, 0.1667, 0.1205], ["N", 0.3333, 0.5, 0.1205], ["N", 0.5, 0.8333, 0.1205], ["N", 0.5, 0.3333, 0.1205], ["N", 0.6667, 0.6667, 0.1205], ["N", 0.8333, 1.0, 0.1205], ["N", 0.6667, 0.1667, 0.1205], ["N", 0.8333, 0.5, 0.1205], ["N", 0.0, 0.8333, 0.1205], ["N", 1.0, 0.3333, 0.1205], ["Ga", 0.1667, 0.6667, 0.161], ["Ga", 0.3333, 1.0, 0.161], ["Ga", 0.1667, 0.1667, 0.161], ["Ga", 0.3333, 0.5, 0.161], ["Ga", 0.5, 0.8333, 0.161], ["Ga", 0.5, 0.3333, 0.161], ["Ga", 0.6667, 0.6667, 0.161], ["Ga", 0.8333, 1.0, 0.161], ["Ga", 0.6667, 0.1667, 0.161], ["Ga", 0.8333, 0.5, 0.161], ["Ga", 0.0, 0.8333, 0.161], ["Ga", 1.0, 0.3333, 0.161], ["N", 0.0, 0.5, 0.1742], ["N", 0.1667, 0.8333, 0.1742], ["N", 0.0, 0.0, 0.1742], ["N", 0.1667, 0.3333, 0.1742], ["N", 0.3333, 0.6667, 0.1742], ["N", 0.3333, 0.1667, 0.1742], ["N", 0.5, 0.5, 0.1742], ["N", 0.6667, 0.8333, 0.1742], ["N", 0.5, 0.0, 0.1742], ["N", 0.6667, 0.3333, 0.1742], ["N", 0.8333, 0.6667, 0.1742], ["N", 0.8333, 0.1667, 0.1742], ["Ga", 0.0, 0.5, 0.2146], ["Ga", 0.1667, 0.8333, 0.2146], ["Ga", 0.0, 0.0, 0.2146], ["Ga", 0.1667, 0.3333, 0.2146], ["Ga", 0.3333, 0.6667, 0.2146], ["Ga", 0.3333, 0.1667, 0.2146], ["Ga", 0.5, 0.5, 0.2146], ["Ga", 0.6667, 0.8333, 0.2146], ["Ga", 0.5, 0.0, 0.2146], ["Ga", 0.6667, 0.3333, 0.2146], ["Ga", 0.8333, 0.6667, 0.2146], ["Ga", 0.8333, 0.1667, 0.2146], ["N", 0.1667, 0.6667, 0.2278], ["N", 0.3333, 1.0, 0.2278], ["N", 0.1667, 0.1667, 0.2278], ["N", 0.3333, 0.5, 0.2278], ["N", 0.5, 0.8333, 0.2278], ["N", 0.5, 0.3333, 0.2278], ["N", 0.6667, 0.6667, 0.2278], ["N", 0.8333, 1.0, 0.2278], ["N", 0.6667, 0.1667, 0.2278], ["N", 0.8333, 0.5, 0.2278], ["N", 0.0, 0.8333, 0.2278], ["N", 1.0, 0.3333, 0.2278], ["H", 0.3333, 1.0, 0.2489], ["H", 0.1667, 0.1667, 0.2489], ["H", 0.3333, 0.5, 0.2489], ["H", 0.5, 0.8333, 0.2489], ["H", 0.6667, 0.6667, 0.2489], ["H", 0.6667, 0.1667, 0.2489], ["H", 0.8333, 0.5, 0.2489], ["H", 0.0, 0.8333, 0.2489], ["H", 1.0, 0.3333, 0.2489], ["O", 0.9727, 0.108, 0.8668], ["O", 0.1728, 0.7783, 0.9556], ["Nd", 0.5615, 0.6245, 0.7041], ["O", 0.5451, 0.4887, 0.8751], ["Ta", 0.7871, 0.5221, 0.752], ["O", 0.7474, 0.3065, 0.8612], ["O", 0.9946, 0.4612, 0.9593], ["O", 0.8039, 0.5744, 0.7906], ["O", 0.9459, 0.7158, 0.742], ["O", 0.5143, 0.6916, 0.8511], ["Ta", 0.5507, 0.124, 0.7627], ["Nd", 0.1329, 0.321, 0.8569], ["O", 0.7091, 0.33, 0.765], ["O", 0.1427, 0.3816, 0.6819], ["Nd", 0.1911, 0.5755, 0.9311], ["O", 0.1476, 0.5947, 0.7082], ["O", 0.673, 0.0419, 0.9067], ["Ta", 0.1246, 0.2168, 0.6988], ["O", 0.321, 0.1405, 0.6175], ["Nd", 0.5166, 0.8641, 0.8041], ["O", 0.7891, 0.0994, 0.9624], ["O", 0.4078, 0.742, 0.9023], ["Nd", 0.2485, 0.9681, 0.6522], ["O", 0.2373, 0.1801, 0.675], ["O", 0.9403, 0.0865, 0.6707], ["O", 0.9621, 0.248, 0.7184], ["Nd", 0.5766, 0.4437, 0.9375], ["O", 0.8197, 0.0255, 0.7644], ["O", 0.3325, 0.6328, 0.764], ["Nd", 0.7622, 0.251, 0.9338], ["O", 0.0225, 0.0312, 0.7185], ["Nd", 0.4298, 0.2308, 0.7102], ["Ta", 0.8935, 0.0567, 0.7992], ["O", 0.546, 0.814, 0.7194], ["Nd", 0.6681, 0.6061, 0.8324], ["O", 0.6006, 0.6746, 0.9166], ["O", 0.4878, 0.0016, 0.9589], ["O", 0.0843, 0.6478, 0.8944], ["Nd", 0.0796, 0.9695, 0.8643], ["O", 0.0305, 0.5085, 0.7838], ["Ta", 0.9184, 0.4836, 0.879], ["O", 0.892, 0.7422, 0.8416], ["Nd", 0.1871, 0.5146, 0.6426], ["O", 0.2639, 0.2978, 0.7248], ["O", 0.368, 0.2494, 0.9619], ["Nd", 0.4362, 0.3487, 0.6401], ["O", 0.8447, 0.1594, 0.6187], ["O", 0.3654, 0.8338, 0.6677], ["O", 0.6499, 0.3425, 0.6199], ["Nd", 0.4927, 0.2414, 0.868], ["O", 0.7753, 0.6491, 0.9635], ["O", 0.6446, 0.1094, 0.7951], ["O", 0.7983, 0.7956, 0.7063], ["Ta", 0.9901, 0.4211, 0.7039], ["Nd", 0.0405, 0.7317, 0.8082], ["Nd", 0.9109, 0.6128, 0.6419], ["O", 0.2885, 0.464, 0.8944], ["O", 0.1987, 0.8971, 0.8336], ["Nd", 0.7924, 0.3489, 0.8111], ["O", 0.6771, 0.346, 0.964], ["O", 0.9751, 0.9866, 0.6178], ["O", 0.0585, 0.0511, 0.8012], ["Ta", 0.4951, 0.8222, 0.6442], ["O", 0.005, 0.4952, 0.6166], ["O", 0.5507, 0.3562, 0.8214], ["Nd", 0.9651, 0.7332, 0.9329], ["O", 0.5216, 0.9688, 0.8444], ["Ta", 0.2093, 0.5416, 0.7916], ["O", 0.009, 0.7967, 0.6755], ["Nd", 0.3122, 0.826, 0.8658], ["O", 0.9756, 0.5339, 0.8413], ["O", 0.7501, 0.9119, 0.8194], ["O", 0.8055, 0.505, 0.9057], ["Ta", 0.8451, 0.0124, 0.6375], ["Nd", 0.5811, 0.8694, 0.939], ["O", 0.4198, 0.1832, 0.7633], ["O", 0.5305, 0.4252, 0.6821], ["O", 0.2055, 0.9319, 0.7129], ["Nd", 0.3082, 0.0427, 0.9346], ["O", 0.3775, 0.6598, 0.9618], ["Nd", 0.6714, 0.1962, 0.65], ["O", 0.5312, 0.2503, 0.9144], ["O", 0.5091, 0.9898, 0.6205], ["O", 0.1053, 0.968, 0.9691], ["O", 0.6708, 0.9689, 0.663], ["O", 0.9713, 0.3618, 0.894], ["Ta", 0.4729, 0.6107, 0.8869], ["O", 0.1262, 0.7971, 0.6191], ["O", 0.6266, 0.5075, 0.7396], ["O", 0.2639, 0.2116, 0.849], ["Nd", 0.3409, 0.8103, 0.7225], ["O", 0.4701, 0.6547, 0.6605], ["O", 0.2374, 0.3721, 0.6173], ["Ta", 0.0028, 0.8503, 0.7119], ["O", 0.9074, 0.4035, 0.6695], ["O", 0.7788, 0.6482, 0.6153], ["Nd", 0.7464, 0.0768, 0.8637], ["O", 0.9204, 0.2192, 0.8179], ["O", 0.3651, 0.7005, 0.6153], ["Nd", 0.7732, 0.9972, 0.7153], ["O", 0.2689, 0.6833, 0.8178], ["O", 0.2338, 0.397, 0.8072], ["O", 0.4173, 0.9287, 0.768], ["O", 0.8601, 0.4545, 0.7227], ["O", 0.5779, 0.1041, 0.7254], ["O", 0.4715, 0.159, 0.6678], ["Nd", 0.3161, 0.2322, 0.8023], ["O", 0.0732, 0.9287, 0.9098], ["O", 0.6747, 0.855, 0.6185], ["O", 0.3262, 0.0181, 0.8853]]}, "structure_after_r2scan": {"lattice_angstrom": [[9.567, 5.524, 0.0], [-9.567, 5.524, 0.0], [0.0, 0.0, 48.409]], "sites_fractional": [["Ga", 0.006, 0.5015, 0.5807], ["Ga", 0.1623, 0.8292, 0.5825], ["Ga", 0.0, 0.9994, 0.5797], ["Ga", 0.1793, 0.3371, 0.5815], ["Ga", 0.3387, 0.6781, 0.5779], ["Ga", 0.3269, 0.1568, 0.5809], ["Ga", 0.4991, 0.5033, 0.5722], ["Ga", 0.6676, 0.8372, 0.5805], ["Ga", 0.5018, 0.002, 0.582], ["Ga", 0.6678, 0.3386, 0.5822], ["Ga", 0.8297, 0.667, 0.5806], ["Ga", 0.8368, 0.1703, 0.5796], ["N", 0.168, 0.6689, 0.5662], ["N", 0.3327, 0.9946, 0.5674], ["N", 0.1668, 0.1668, 0.5669], ["N", 0.3344, 0.5075, 0.5651], ["N", 0.5069, 0.8415, 0.5658], ["N", 0.4967, 0.3324, 0.5674], ["N", 0.6662, 0.6714, 0.5658], ["N", 0.8339, 0.0022, 0.5665], ["N", 0.6687, 0.1715, 0.568], ["N", 0.8356, 0.5003, 0.5674], ["N", 0.9984, 0.833, 0.5669], ["N", 0.0078, 0.334, 0.5678], ["Ga", 0.1662, 0.6675, 0.5263], ["Ga", 0.3329, 0.9979, 0.527], ["Ga", 0.1665, 0.1667, 0.5265], ["Ga", 0.3312, 0.5008, 0.5249], ["Ga", 0.5016, 0.8354, 0.526], ["Ga", 0.4996, 0.3308, 0.526], ["Ga", 0.6689, 0.6696, 0.5253], ["Ga", 0.8335, 0.0004, 0.5263], ["Ga", 0.6664, 0.1669, 0.5271], ["Ga", 0.8339, 0.4998, 0.5269], ["Ga", 0.0006, 0.8334, 0.5267], ["Ga", 0.0013, 0.3337, 0.5269], ["N", 0.0, 0.5, 0.5127], ["N", 0.1667, 0.8333, 0.5127], ["N", 0.0, 0.0, 0.5127], ["N", 0.1667, 0.3333, 0.5127], ["N", 0.3333, 0.6667, 0.5127], ["N", 0.3333, 0.1667, 0.5127], ["N", 0.5, 0.5, 0.5127], ["N", 0.6667, 0.8333, 0.5127], ["N", 0.5, 0.0, 0.5127], ["N", 0.6667, 0.3333, 0.5127], ["N", 0.8333, 0.6667, 0.5127], ["N", 0.8333, 0.1667, 0.5127], ["Ga", 0.0, 0.5, 0.4723], ["Ga", 0.1667, 0.8333, 0.4723], ["Ga", 0.0, 0.0, 0.4723], ["Ga", 0.1667, 0.3333, 0.4723], ["Ga", 0.3333, 0.6667, 0.4723], ["Ga", 0.3333, 0.1667, 0.4723], ["Ga", 0.5, 0.5, 0.4723], ["Ga", 0.6667, 0.8333, 0.4723], ["Ga", 0.5, 0.0, 0.4723], ["Ga", 0.6667, 0.3333, 0.4723], ["Ga", 0.8333, 0.6667, 0.4723], ["Ga", 0.8333, 0.1667, 0.4723], ["N", 0.1667, 0.6667, 0.4591], ["N", 0.3333, 1.0, 0.4591], ["N", 0.1667, 0.1667, 0.4591], ["N", 0.3333, 0.5, 0.4591], ["N", 0.5, 0.8333, 0.4591], ["N", 0.5, 0.3333, 0.4591], ["N", 0.6667, 0.6667, 0.4591], ["N", 0.8333, 1.0, 0.4591], ["N", 0.6667, 0.1667, 0.4591], ["N", 0.8333, 0.5, 0.4591], ["N", 0.0, 0.8333, 0.4591], ["N", 1.0, 0.3333, 0.4591], ["Ga", 0.1667, 0.6667, 0.4186], ["Ga", 0.3333, 1.0, 0.4186], ["Ga", 0.1667, 0.1667, 0.4186], ["Ga", 0.3333, 0.5, 0.4186], ["Ga", 0.5, 0.8333, 0.4186], ["Ga", 0.5, 0.3333, 0.4186], ["Ga", 0.6667, 0.6667, 0.4186], ["Ga", 0.8333, 1.0, 0.4186], ["Ga", 0.6667, 0.1667, 0.4186], ["Ga", 0.8333, 0.5, 0.4186], ["Ga", 0.0, 0.8333, 0.4186], ["Ga", 1.0, 0.3333, 0.4186], ["N", 0.0, 0.5, 0.4054], ["N", 0.1667, 0.8333, 0.4054], ["N", 0.0, 0.0, 0.4054], ["N", 0.1667, 0.3333, 0.4054], ["N", 0.3333, 0.6667, 0.4054], ["N", 0.3333, 0.1667, 0.4054], ["N", 0.5, 0.5, 0.4054], ["N", 0.6667, 0.8333, 0.4054], ["N", 0.5, 0.0, 0.4054], ["N", 0.6667, 0.3333, 0.4054], ["N", 0.8333, 0.6667, 0.4054], ["N", 0.8333, 0.1667, 0.4054], ["Ga", 0.0, 0.5, 0.365], ["Ga", 0.1667, 0.8333, 0.365], ["Ga", 0.0, 0.0, 0.365], ["Ga", 0.1667, 0.3333, 0.365], ["Ga", 0.3333, 0.6667, 0.365], ["Ga", 0.3333, 0.1667, 0.365], ["Ga", 0.5, 0.5, 0.365], ["Ga", 0.6667, 0.8333, 0.365], ["Ga", 0.5, 0.0, 0.365], ["Ga", 0.6667, 0.3333, 0.365], ["Ga", 0.8333, 0.6667, 0.365], ["Ga", 0.8333, 0.1667, 0.365], ["N", 0.1667, 0.6667, 0.3518], ["N", 0.3333, 1.0, 0.3518], ["N", 0.1667, 0.1667, 0.3518], ["N", 0.3333, 0.5, 0.3518], ["N", 0.5, 0.8333, 0.3518], ["N", 0.5, 0.3333, 0.3518], ["N", 0.6667, 0.6667, 0.3518], ["N", 0.8333, 1.0, 0.3518], ["N", 0.6667, 0.1667, 0.3518], ["N", 0.8333, 0.5, 0.3518], ["N", 0.0, 0.8333, 0.3518], ["N", 1.0, 0.3333, 0.3518], ["H", 0.3333, 1.0, 0.3307], ["H", 0.1667, 0.1667, 0.3307], ["H", 0.3333, 0.5, 0.3307], ["H", 0.5, 0.8333, 0.3307], ["H", 0.6667, 0.6667, 0.3307], ["H", 0.6667, 0.1667, 0.3307], ["H", 0.8333, 0.5, 0.3307], ["H", 0.0, 0.8333, 0.3307], ["H", 1.0, 0.3333, 0.3307], ["Ga", 0.9974, 0.4966, 0.9958], ["Ga", 0.1641, 0.8393, 0.9925], ["Ga", 0.018, 0.9959, 0.9996], ["Ga", 0.1608, 0.3327, 0.0069], ["Ga", 0.3337, 0.6708, 0.9974], ["Ga", 0.323, 0.1694, 0.9949], ["Ga", 0.4921, 0.4897, 0.0062], ["Ga", 0.6691, 0.8335, 0.0071], ["Ga", 0.4959, 0.0068, 0.9967], ["Ga", 0.6672, 0.3326, 0.0004], ["Ga", 0.8261, 0.6593, 0.9984], ["Ga", 0.824, 0.1536, 0.9978], ["N", 0.1657, 0.6654, 0.0106], ["N", 0.3301, 0.002, 0.0111], ["N", 0.1673, 0.172, 0.0146], ["N", 0.3301, 0.5012, 0.0133], ["N", 0.502, 0.8382, 0.0119], ["N", 0.4984, 0.3286, 0.0143], ["N", 0.6593, 0.6608, 0.014], ["N", 0.8433, 0.9964, 0.0124], ["N", 0.6645, 0.1633, 0.013], ["N", 0.8358, 0.4996, 0.0128], ["N", 0.9936, 0.8205, 0.0128], ["N", 0.9905, 0.3264, 0.0122], ["Ga", 0.1651, 0.6674, 0.0512], ["Ga", 0.3317, 0.9995, 0.0514], ["Ga", 0.168, 0.1659, 0.0544], ["Ga", 0.3329, 0.502, 0.0547], ["Ga", 0.4978, 0.8349, 0.0533], ["Ga", 0.4996, 0.3298, 0.054], ["Ga", 0.668, 0.6657, 0.0549], ["Ga", 0.8378, 0.0026, 0.0536], ["Ga", 0.6652, 0.1654, 0.0529], ["Ga", 0.8347, 0.5004, 0.0527], ["Ga", 0.0005, 0.8305, 0.0525], ["Ga", 0.9961, 0.3333, 0.0534], ["N", 0.0, 0.5, 0.0669], ["N", 0.1667, 0.8333, 0.0669], ["N", 0.0, 0.0, 0.0669], ["N", 0.1667, 0.3333, 0.0669], ["N", 0.3333, 0.6667, 0.0669], ["N", 0.3333, 0.1667, 0.0669], ["N", 0.5, 0.5, 0.0669], ["N", 0.6667, 0.8333, 0.0669], ["N", 0.5, 0.0, 0.0669], ["N", 0.6667, 0.3333, 0.0669], ["N", 0.8333, 0.6667, 0.0669], ["N", 0.8333, 0.1667, 0.0669], ["Ga", 0.0, 0.5, 0.1073], ["Ga", 0.1667, 0.8333, 0.1073], ["Ga", 0.0, 0.0, 0.1073], ["Ga", 0.1667, 0.3333, 0.1073], ["Ga", 0.3333, 0.6667, 0.1073], ["Ga", 0.3333, 0.1667, 0.1073], ["Ga", 0.5, 0.5, 0.1073], ["Ga", 0.6667, 0.8333, 0.1073], ["Ga", 0.5, 0.0, 0.1073], ["Ga", 0.6667, 0.3333, 0.1073], ["Ga", 0.8333, 0.6667, 0.1073], ["Ga", 0.8333, 0.1667, 0.1073], ["N", 0.1667, 0.6667, 0.1205], ["N", 0.3333, 1.0, 0.1205], ["N", 0.1667, 0.1667, 0.1205], ["N", 0.3333, 0.5, 0.1205], ["N", 0.5, 0.8333, 0.1205], ["N", 0.5, 0.3333, 0.1205], ["N", 0.6667, 0.6667, 0.1205], ["N", 0.8333, 1.0, 0.1205], ["N", 0.6667, 0.1667, 0.1205], ["N", 0.8333, 0.5, 0.1205], ["N", 0.0, 0.8333, 0.1205], ["N", 1.0, 0.3333, 0.1205], ["Ga", 0.1667, 0.6667, 0.161], ["Ga", 0.3333, 1.0, 0.161], ["Ga", 0.1667, 0.1667, 0.161], ["Ga", 0.3333, 0.5, 0.161], ["Ga", 0.5, 0.8333, 0.161], ["Ga", 0.5, 0.3333, 0.161], ["Ga", 0.6667, 0.6667, 0.161], ["Ga", 0.8333, 1.0, 0.161], ["Ga", 0.6667, 0.1667, 0.161], ["Ga", 0.8333, 0.5, 0.161], ["Ga", 0.0, 0.8333, 0.161], ["Ga", 1.0, 0.3333, 0.161], ["N", 0.0, 0.5, 0.1742], ["N", 0.1667, 0.8333, 0.1742], ["N", 0.0, 0.0, 0.1742], ["N", 0.1667, 0.3333, 0.1742], ["N", 0.3333, 0.6667, 0.1742], ["N", 0.3333, 0.1667, 0.1742], ["N", 0.5, 0.5, 0.1742], ["N", 0.6667, 0.8333, 0.1742], ["N", 0.5, 0.0, 0.1742], ["N", 0.6667, 0.3333, 0.1742], ["N", 0.8333, 0.6667, 0.1742], ["N", 0.8333, 0.1667, 0.1742], ["Ga", 0.0, 0.5, 0.2146], ["Ga", 0.1667, 0.8333, 0.2146], ["Ga", 0.0, 0.0, 0.2146], ["Ga", 0.1667, 0.3333, 0.2146], ["Ga", 0.3333, 0.6667, 0.2146], ["Ga", 0.3333, 0.1667, 0.2146], ["Ga", 0.5, 0.5, 0.2146], ["Ga", 0.6667, 0.8333, 0.2146], ["Ga", 0.5, 0.0, 0.2146], ["Ga", 0.6667, 0.3333, 0.2146], ["Ga", 0.8333, 0.6667, 0.2146], ["Ga", 0.8333, 0.1667, 0.2146], ["N", 0.1667, 0.6667, 0.2278], ["N", 0.3333, 1.0, 0.2278], ["N", 0.1667, 0.1667, 0.2278], ["N", 0.3333, 0.5, 0.2278], ["N", 0.5, 0.8333, 0.2278], ["N", 0.5, 0.3333, 0.2278], ["N", 0.6667, 0.6667, 0.2278], ["N", 0.8333, 1.0, 0.2278], ["N", 0.6667, 0.1667, 0.2278], ["N", 0.8333, 0.5, 0.2278], ["N", 0.0, 0.8333, 0.2278], ["N", 1.0, 0.3333, 0.2278], ["H", 0.3333, 1.0, 0.2489], ["H", 0.1667, 0.1667, 0.2489], ["H", 0.3333, 0.5, 0.2489], ["H", 0.5, 0.8333, 0.2489], ["H", 0.6667, 0.6667, 0.2489], ["H", 0.6667, 0.1667, 0.2489], ["H", 0.8333, 0.5, 0.2489], ["H", 0.0, 0.8333, 0.2489], ["H", 1.0, 0.3333, 0.2489], ["O", 0.9601, 0.1084, 0.8651], ["O", 0.1572, 0.7747, 0.9554], ["Nd", 0.5719, 0.6342, 0.7029], ["O", 0.5313, 0.4849, 0.8789], ["Ta", 0.7945, 0.5388, 0.7538], ["O", 0.7352, 0.3143, 0.8618], ["O", 0.9951, 0.455, 0.9587], ["O", 0.7994, 0.5893, 0.7927], ["O", 0.9518, 0.7328, 0.7425], ["O", 0.5178, 0.6946, 0.8527], ["Ta", 0.5421, 0.1391, 0.7628], ["Nd", 0.1208, 0.3231, 0.8559], ["O", 0.7021, 0.3438, 0.766], ["O", 0.1219, 0.3743, 0.6794], ["Nd", 0.1851, 0.581, 0.9299], ["O", 0.1485, 0.6022, 0.7028], ["O", 0.6699, 0.0509, 0.9062], ["Ta", 0.1138, 0.2178, 0.6985], ["O", 0.3125, 0.1318, 0.6178], ["Nd", 0.5114, 0.8844, 0.805], ["O", 0.7716, 0.0941, 0.9624], ["O", 0.3976, 0.7499, 0.9018], ["Nd", 0.2429, 0.9716, 0.6541], ["O", 0.2235, 0.1721, 0.6751], ["O", 0.9304, 0.0807, 0.6718], ["O", 0.9513, 0.2508, 0.717], ["Nd", 0.5852, 0.4517, 0.9355], ["O", 0.8125, 0.0455, 0.7643], ["O", 0.3093, 0.6425, 0.7632], ["Nd", 0.7597, 0.2539, 0.9331], ["O", 0.0182, 0.0361, 0.72], ["Nd", 0.4088, 0.2233, 0.7104], ["Ta", 0.885, 0.0782, 0.7995], ["O", 0.5442, 0.8169, 0.7188], ["Nd", 0.6597, 0.6067, 0.8363], ["O", 0.5787, 0.6716, 0.9193], ["O", 0.4695, 0.9993, 0.9588], ["O", 0.0771, 0.6516, 0.8949], ["Nd", 0.077, 0.9816, 0.8664], ["O", 0.0196, 0.5239, 0.7863], ["Ta", 0.909, 0.484, 0.8796], ["O", 0.8849, 0.7387, 0.848], ["Nd", 0.2132, 0.5194, 0.6431], ["O", 0.2536, 0.3038, 0.7239], ["O", 0.3775, 0.2734, 0.9618], ["Nd", 0.4392, 0.3369, 0.6411], ["O", 0.8393, 0.1627, 0.6193], ["O", 0.3649, 0.8484, 0.668], ["O", 0.6439, 0.3363, 0.6199], ["Nd", 0.4826, 0.2458, 0.8684], ["O", 0.7844, 0.6576, 0.962], ["O", 0.6314, 0.1248, 0.7968], ["O", 0.8016, 0.8046, 0.7047], ["Ta", 0.9851, 0.4281, 0.7025], ["Nd", 0.0261, 0.7244, 0.8141], ["Nd", 0.9327, 0.6216, 0.6426], ["O", 0.2689, 0.4726, 0.8927], ["O", 0.1892, 0.9096, 0.8351], ["Nd", 0.7771, 0.3588, 0.8119], ["O", 0.6783, 0.3499, 0.9636], ["O", 0.9747, 0.9975, 0.6177], ["O", 0.0556, 0.0842, 0.8013], ["Ta", 0.4927, 0.8339, 0.6448], ["O", 0.0287, 0.505, 0.6182], ["O", 0.5466, 0.3676, 0.8233], ["Nd", 0.9655, 0.734, 0.9303], ["O", 0.5135, 0.9784, 0.8459], ["Ta", 0.1993, 0.5564, 0.7927], ["O", 0.0122, 0.8002, 0.6756], ["Nd", 0.3069, 0.8396, 0.8661], ["O", 0.9732, 0.5309, 0.8423], ["O", 0.7405, 0.9312, 0.8194], ["O", 0.8, 0.5081, 0.9074], ["Ta", 0.8412, 0.0146, 0.638], ["Nd", 0.5662, 0.8758, 0.937], ["O", 0.4067, 0.192, 0.7646], ["O", 0.5088, 0.4224, 0.6839], ["O", 0.2112, 0.9462, 0.712], ["Nd", 0.3101, 0.0582, 0.9341], ["O", 0.3675, 0.6651, 0.9609], ["Nd", 0.6693, 0.1987, 0.6512], ["O", 0.5305, 0.2501, 0.9143], ["O", 0.5151, 0.9971, 0.6202], ["O", 0.145, 0.0043, 0.9727], ["O", 0.6673, 0.9794, 0.6634], ["O", 0.9585, 0.3601, 0.8945], ["Ta", 0.4599, 0.6121, 0.888], ["O", 0.1291, 0.8044, 0.6197], ["O", 0.6439, 0.5361, 0.739], ["O", 0.2574, 0.221, 0.8503], ["Nd", 0.3394, 0.8118, 0.7227], ["O", 0.4624, 0.6627, 0.6611], ["O", 0.2596, 0.3797, 0.6168], ["Ta", 0.0059, 0.8595, 0.712], ["O", 0.877, 0.4064, 0.671], ["O", 0.7874, 0.6451, 0.6168], ["Nd", 0.7415, 0.0909, 0.8629], ["O", 0.9082, 0.2381, 0.8192], ["O", 0.3661, 0.7111, 0.6153], ["Nd", 0.7741, 0.9991, 0.7159], ["O", 0.2677, 0.7024, 0.8186], ["O", 0.228, 0.4124, 0.8082], ["O", 0.4213, 0.9393, 0.7664], ["O", 0.8802, 0.4725, 0.7269], ["O", 0.5656, 0.127, 0.725], ["O", 0.4663, 0.1651, 0.6672], ["Nd", 0.3056, 0.2464, 0.8036], ["O", 0.0702, 0.9424, 0.9122], ["O", 0.6737, 0.8561, 0.6194], ["O", 0.3152, 0.0262, 0.886]]}, "definitions": "The barrier for holes is the channel's valence edge less the insulator's, and that for electrons is the insulator's conduction edge less the channel's. By our own rule, the glass's valence edge passes over one filled level for every 20 anions, which in oxides usually puts it 0.2 to 0.7 eV under the highest, and with nitrogen can put it further. Its conduction edge passes over up to as many empty levels that are spread over fewer than ten atoms.", "notes_on_the_results": {"known_limit": "Against 12 measured cases on GaN and SiC, ten of this method's conduction edges were within about 0.8 eV, as often high as low. MgO's was about 3 eV too low, and that of an oxide of Al and Ti 1.5 eV too high. So a change in the barrier for electrons between insulators was no better than predicting none. Where our DFT code holds a lanthanide's 4f shell in the core, it uses pslibrary's PAW files with an added f projector. That projector was set by agreement with VASP, so a repeat in VASP isn't wholly independent. "}, "run_times": ["r²SCAN and HSE06 on the channel's crystal in our DFT code (4 atoms): 11 s on 16 vCPUs (Intel Xeon).", "melt, quench and vibrations of the glass with PET-MAD, 6 runs (95 atoms): 1,737 to 1,846 s each on 4 vCPUs (AMD EPYC).", "r²SCAN relaxation of the glass in our DFT code, 6 runs (95 atoms): 216 to 646 s each on 16 vCPUs (AMD EPYC, Intel Xeon).", "levels of the glass in our DFT code, once with HSE06 and twice with dielectric-dependent PBE0, 6 runs (95 atoms): 263 to 421 s each on 16 vCPUs (AMD EPYC, Intel Xeon).", "melt and quench of the insulator on the channel with PET-MAD, 10 runs (278 atoms): 672 to 1,370 s each on 16 vCPUs (AMD EPYC, Intel Xeon).", "r²SCAN relaxation of the stack in our DFT code, 10 runs (368 atoms): 558 to 1,104 s each on 16 vCPUs (AMD EPYC, Intel Xeon)."]}